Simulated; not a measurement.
{"formula": "AlSnS2", "space_group": "R-3m", "property": "plasma frequency and Fermi velocity", "method": {"name": "r²SCAN", "program": "The DFT code and BoltzTraP2 26.3.1", "known_error": "In our tests on 28 metals, its plasma frequencies missed the measured ones by 13% in the median and were mostly too high, most of all in the magnets Fe and FeSn, at 1.7 and 2.6 times the measured."}, "notes": ["BoltzTraP2 interpolated the bands from 256 irreducible k-points. The sums over the Fermi surface are at 300 K, without spin–orbit coupling. The plasma frequency is Drude's, unscreened. All electrons are taken to have one mean free path λ, which isn't calculated. Correlations that make electrons heavier are left out."], "structure": {"cell": {"a": 3.472, "c": 24.304}, "sites": [["Al", "3a", 0, 0, 0], ["Sn", "3b", 0, 0, 0.5], ["S", "6c", 0, 0, 0.3871]], "relaxed_in": "r²SCAN", "starting_structure": "a calculated one from the Alexandria database"}, "values": {"plasma_frequency_eV": 4.45, "rms_fermi_velocity_1e5_m_per_s": 9.9, "resistivity_times_mean_free_path_1e-16_ohm_m2": 25.3, "lowest_plasma_frequency_eV": 3.0, "highest_plasma_frequency_eV": 5.02, "resistivity_times_mean_free_path_along_best_axis_1e-16_ohm_m2": 20.1, "resistivity_times_mean_free_path_along_worst_axis_1e-16_ohm_m2": 53.2}, "ground_state": {"method": "r²SCAN", "program": "dft", "energy_above_hull_meV_per_atom": 81, "magnetic_order": "none"}, "notes_on_the_results": {"notes": ["The plasma frequency is 5.02 eV in the ab plane and 3.00 along c, with a root mean square of 4.45. On their own k-mesh, these sums have 0.16 states per eV and atom at the Fermi level.", "The resistivity times λ is 20.1 × 10⁻¹⁶ Ω m² in the ab plane and 53.2 along c, with a harmonic mean of 25.3."]}, "run_times": {"this_property": ["r²SCAN single point with band energies, 3 runs (4 atoms, 675 k-points): from 10 s (bands at 111 k-points) to 13 s (bands at 320 k-points) on 4 vCPUs (AMD EPYC), summing to 35 s.", "BoltzTraP2, band interpolation and Boltzmann transport, 2 runs (4 atoms, 2 bands): 8 s (111 irreducible k-points) and 9 s (256 irreducible k-points) on 4 vCPUs (Intel Xeon).", "Together these used 3.5 vCPU-minutes."]}}